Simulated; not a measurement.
{"series": "the reactions of one O vacancy (at O122, a vacancy of O) in a stack of amorphous HfO₂ on amorphous InGa₃Zn₂O₈, by the reagent", "what_changes": "the reagent", "about": "These values are gathered from the members' own records, and the series may have further members that aren't given here. A pair of members is compared in the methods that have both. The methods disagree on it if two put it in opposite orders, each by more than any stated margin, and it's otherwise too close to tell if one is within that margin. Signs are counted likewise. A percentage is null where the mean size is within the margin. Agreement between methods doesn't show that they're right.", "quantities": [{"quantity": "the barrier from the start, in eV", "methods_and_checks": [{"for": ["H that leaves", "a proton that strips its H"], "about": "Plane-wave PAW DFT, with waves that fade out about a cutoff of 510 eV and end at 561, the one k-point (¼, ¼, ¼) and 0.01 eV of Gaussian smearing. A learned potential proposed each route, and r²SCAN and HSE06 each relaxed its ends and its elastic band, unless a member's note says otherwise. The other hybrids are single points on HSE06's path, and the other functionals on r²SCAN's. Each member has its own lowest route, so the partner atoms can differ, as well as what the series changes. A route has a start and an end. Each is this route's own local minimum, with the reactants or the products side by side, and their lowest form can lie well under it. Against 10 measured activation energies of H₂'s reaction with dangling bonds and of the H's loss, with zero-point terms, HSE06 was 0.35 eV off on average (16% of their size). That missed our marks, but beat predicting no change between like cases. The others' mean misses were: HISS 0.36 eV (17%), r²SCAN 0.39 eV (18%). At the Si and Ge of a channel, its barriers counted from H₂ in the gas were on average 0.33 eV too low (21%), and its energies to free an H atom 0.48 eV too high (18%). Some of the measured barriers count from H₂ dissolved in the oxide, which could move that first error by 0.1 eV (6%) either way. Those are all in Si, SiGe, SiC or SiO₂, and no other material's, passivant's or step's energy was checked."}, {"for": ["H₂"], "about": "Plane-wave PAW DFT, with waves that fade out about a cutoff of 510 eV and end at 561, the one k-point (¼, ¼, ¼) and 0.01 eV of Gaussian smearing. A learned potential proposed each route, and r²SCAN and HSE06 each relaxed its ends and its elastic band, unless a member's note says otherwise. The other hybrids are single points on HSE06's path, and the other functionals on r²SCAN's. Each member has its own lowest route, so the partner atoms can differ, as well as what the series changes. A route has a start and an end. Each is this route's own local minimum, with the reactants or the products side by side, and their lowest form can lie well under it. A site alone was relaxed once from the clean stack's structure, with no search for lower forms. Against 10 measured activation energies of H₂'s reaction with dangling bonds and of the H's loss, with zero-point terms, HSE06 was 0.35 eV off on average (16% of their size). That missed our marks, but beat predicting no change between like cases. The others' mean misses were: HISS 0.36 eV (17%), r²SCAN 0.39 eV (18%). At the Si and Ge of a channel, its barriers counted from H₂ in the gas were on average 0.33 eV too low (21%), and its energies to free an H atom 0.48 eV too high (18%). Some of the measured barriers count from H₂ dissolved in the oxide, which could move that first error by 0.1 eV (6%) either way. Those are all in Si, SiGe, SiC or SiO₂, and no other material's, passivant's or step's energy was checked."}], "members": [{"member": "H that leaves", "note": "The step is H in the O vacancy → the vacancy + H on a nearby anion, in a cell of charge +1.", "HSE06": 1.31, "HISS": 1.56, "r²SCAN": 1.24}, {"member": "H₂", "note": "The step is the O vacancy + H₂ → 2 H on its cations. The two paths differ in whether O67–Hf145 and Ga14–O115 change, so some of the functionals' spread may come from that.", "HSE06": 1.06, "HISS": 1.05, "r²SCAN": 1.04, "r²SCAN+rVV10": 1.04, "RPBE": 1.21}, {"member": "a proton that strips its H", "note": "The step is H in the O vacancy + H on a nearby anion → the vacancy + H₂, in a cell of charge +2. In HSE06 the program warned that an end may lie above its minimum, which would make the barrier from it too low. In HSE06 and r²SCAN an atom over 5 Å away moves by over 0.4 Å between the ends, so the energies may include a change in the stack itself. The two paths differ in whether Ga30–O83 changes, so some of the functionals' spread may come from that.", "HSE06": 2.38, "HISS": 2.53, "r²SCAN": 2.32}], "agreement": {"margin": 0.05, "all methods": {"on_each_member's_sign": {"agree": 3, "disagree": 0}, "on_each_pair's_order": {"agree": 3, "disagree": 0}}, "HISS against HSE06": {"on_each_member's_sign": {"agree": 3, "disagree": 0}, "on_each_pair's_order": {"agree": 3, "disagree": 0}, "mean_difference": 0.13, "mean_absolute_difference_as_percent_of_the_mean_size": 8.6, "mean_absolute_difference_in_changes_between_members_as_percent_of_their_mean_size": 19.7}, "r²SCAN against HSE06": {"on_each_member's_sign": {"agree": 3, "disagree": 0}, "on_each_pair's_order": {"agree": 3, "disagree": 0}, "mean_difference": -0.05, "mean_absolute_difference_as_percent_of_the_mean_size": 3.2, "mean_absolute_difference_in_changes_between_members_as_percent_of_their_mean_size": 3.8}}}, {"quantity": "the reverse barrier, in eV", "methods_and_checks": [{"for": ["H that leaves", "a proton that strips its H"], "about": "Plane-wave PAW DFT, with waves that fade out about a cutoff of 510 eV and end at 561, the one k-point (¼, ¼, ¼) and 0.01 eV of Gaussian smearing. A learned potential proposed each route, and r²SCAN and HSE06 each relaxed its ends and its elastic band, unless a member's note says otherwise. The other hybrids are single points on HSE06's path, and the other functionals on r²SCAN's. Each member has its own lowest route, so the partner atoms can differ, as well as what the series changes. A route has a start and an end. Each is this route's own local minimum, with the reactants or the products side by side, and their lowest form can lie well under it. Against 10 measured activation energies of H₂'s reaction with dangling bonds and of the H's loss, with zero-point terms, HSE06 was 0.35 eV off on average (16% of their size). That missed our marks, but beat predicting no change between like cases. The others' mean misses were: HISS 0.36 eV (17%), r²SCAN 0.39 eV (18%). At the Si and Ge of a channel, its barriers counted from H₂ in the gas were on average 0.33 eV too low (21%), and its energies to free an H atom 0.48 eV too high (18%). Some of the measured barriers count from H₂ dissolved in the oxide, which could move that first error by 0.1 eV (6%) either way. Those are all in Si, SiGe, SiC or SiO₂, and no other material's, passivant's or step's energy was checked."}, {"for": ["H₂"], "about": "Plane-wave PAW DFT, with waves that fade out about a cutoff of 510 eV and end at 561, the one k-point (¼, ¼, ¼) and 0.01 eV of Gaussian smearing. A learned potential proposed each route, and r²SCAN and HSE06 each relaxed its ends and its elastic band, unless a member's note says otherwise. The other hybrids are single points on HSE06's path, and the other functionals on r²SCAN's. Each member has its own lowest route, so the partner atoms can differ, as well as what the series changes. A route has a start and an end. Each is this route's own local minimum, with the reactants or the products side by side, and their lowest form can lie well under it. A site alone was relaxed once from the clean stack's structure, with no search for lower forms. Against 10 measured activation energies of H₂'s reaction with dangling bonds and of the H's loss, with zero-point terms, HSE06 was 0.35 eV off on average (16% of their size). That missed our marks, but beat predicting no change between like cases. The others' mean misses were: HISS 0.36 eV (17%), r²SCAN 0.39 eV (18%). At the Si and Ge of a channel, its barriers counted from H₂ in the gas were on average 0.33 eV too low (21%), and its energies to free an H atom 0.48 eV too high (18%). Some of the measured barriers count from H₂ dissolved in the oxide, which could move that first error by 0.1 eV (6%) either way. Those are all in Si, SiGe, SiC or SiO₂, and no other material's, passivant's or step's energy was checked."}], "members": [{"member": "H that leaves", "note": "The step is H in the O vacancy → the vacancy + H on a nearby anion, in a cell of charge +1.", "HSE06": 2.01, "HISS": 2.09, "r²SCAN": 1.87}, {"member": "H₂", "note": "The step is the O vacancy + H₂ → 2 H on its cations. The two paths differ in whether O67–Hf145 and Ga14–O115 change, so some of the functionals' spread may come from that.", "HSE06": 1.18, "HISS": 1.39, "r²SCAN": 1.11, "r²SCAN+rVV10": 1.1, "RPBE": 0.87}, {"member": "a proton that strips its H", "note": "The step is H in the O vacancy + H on a nearby anion → the vacancy + H₂, in a cell of charge +2. In HSE06 the program warned that an end may lie above its minimum, which would make the barrier from it too low. In HSE06 and r²SCAN an atom over 5 Å away moves by over 0.4 Å between the ends, so the energies may include a change in the stack itself. The two paths differ in whether Ga30–O83 changes, so some of the functionals' spread may come from that.", "HSE06": 0.23, "HISS": 0.27, "r²SCAN": 0.31}], "agreement": {"margin": 0.05, "all methods": {"on_each_member's_sign": {"agree": 3, "disagree": 0}, "on_each_pair's_order": {"agree": 3, "disagree": 0}}, "HISS against HSE06": {"on_each_member's_sign": {"agree": 3, "disagree": 0}, "on_each_pair's_order": {"agree": 3, "disagree": 0}, "mean_difference": 0.11, "mean_absolute_difference_as_percent_of_the_mean_size": 9.6, "mean_absolute_difference_in_changes_between_members_as_percent_of_their_mean_size": 9.6}, "r²SCAN against HSE06": {"on_each_member's_sign": {"agree": 3, "disagree": 0}, "on_each_pair's_order": {"agree": 3, "disagree": 0}, "mean_difference": -0.0433, "mean_absolute_difference_as_percent_of_the_mean_size": 8.5, "mean_absolute_difference_in_changes_between_members_as_percent_of_their_mean_size": 12.4}}}, {"quantity": "the reaction energy, in eV", "methods_and_checks": [{"for": ["H that leaves", "a proton that strips its H"], "about": "Plane-wave PAW DFT, with waves that fade out about a cutoff of 510 eV and end at 561, the one k-point (¼, ¼, ¼) and 0.01 eV of Gaussian smearing. A learned potential proposed each route, and r²SCAN and HSE06 each relaxed its ends and its elastic band, unless a member's note says otherwise. The other hybrids are single points on HSE06's path, and the other functionals on r²SCAN's. Each member has its own lowest route, so the partner atoms can differ, as well as what the series changes. A route has a start and an end. Each is this route's own local minimum, with the reactants or the products side by side, and their lowest form can lie well under it. Against 10 measured activation energies of H₂'s reaction with dangling bonds and of the H's loss, with zero-point terms, HSE06 was 0.35 eV off on average (16% of their size). That missed our marks, but beat predicting no change between like cases. The others' mean misses were: HISS 0.36 eV (17%), r²SCAN 0.39 eV (18%). At the Si and Ge of a channel, its barriers counted from H₂ in the gas were on average 0.33 eV too low (21%), and its energies to free an H atom 0.48 eV too high (18%). Some of the measured barriers count from H₂ dissolved in the oxide, which could move that first error by 0.1 eV (6%) either way. Those are all in Si, SiGe, SiC or SiO₂, and no other material's, passivant's or step's energy was checked."}, {"for": ["H₂"], "about": "Plane-wave PAW DFT, with waves that fade out about a cutoff of 510 eV and end at 561, the one k-point (¼, ¼, ¼) and 0.01 eV of Gaussian smearing. A learned potential proposed each route, and r²SCAN and HSE06 each relaxed its ends and its elastic band, unless a member's note says otherwise. The other hybrids are single points on HSE06's path, and the other functionals on r²SCAN's. Each member has its own lowest route, so the partner atoms can differ, as well as what the series changes. A route has a start and an end. Each is this route's own local minimum, with the reactants or the products side by side, and their lowest form can lie well under it. A site alone was relaxed once from the clean stack's structure, with no search for lower forms. Against 10 measured activation energies of H₂'s reaction with dangling bonds and of the H's loss, with zero-point terms, HSE06 was 0.35 eV off on average (16% of their size). That missed our marks, but beat predicting no change between like cases. The others' mean misses were: HISS 0.36 eV (17%), r²SCAN 0.39 eV (18%). At the Si and Ge of a channel, its barriers counted from H₂ in the gas were on average 0.33 eV too low (21%), and its energies to free an H atom 0.48 eV too high (18%). Some of the measured barriers count from H₂ dissolved in the oxide, which could move that first error by 0.1 eV (6%) either way. Those are all in Si, SiGe, SiC or SiO₂, and no other material's, passivant's or step's energy was checked."}], "members": [{"member": "H that leaves", "note": "The step is H in the O vacancy → the vacancy + H on a nearby anion, in a cell of charge +1.", "HSE06": -0.7, "HISS": -0.53, "r²SCAN": -0.63}, {"member": "H₂", "note": "The step is the O vacancy + H₂ → 2 H on its cations. The two paths differ in whether O67–Hf145 and Ga14–O115 change, so some of the functionals' spread may come from that.", "HSE06": -0.12, "HISS": -0.34, "r²SCAN": -0.07, "r²SCAN+rVV10": -0.06, "RPBE": 0.34}, {"member": "a proton that strips its H", "note": "The step is H in the O vacancy + H on a nearby anion → the vacancy + H₂, in a cell of charge +2. In HSE06 the program warned that an end may lie above its minimum, which would make the barrier from it too low. In HSE06 and r²SCAN an atom over 5 Å away moves by over 0.4 Å between the ends, so the energies may include a change in the stack itself. The two paths differ in whether Ga30–O83 changes, so some of the functionals' spread may come from that.", "HSE06": 2.15, "HISS": 2.26, "r²SCAN": 2.01}], "agreement": {"margin": 0.05, "all methods": {"on_each_member's_sign": {"agree": 2, "disagree": 1}, "on_each_pair's_order": {"agree": 3, "disagree": 0}}, "HISS against HSE06": {"on_each_member's_sign": {"agree": 3, "disagree": 0}, "on_each_pair's_order": {"agree": 3, "disagree": 0}, "mean_difference": 0.02, "mean_absolute_difference_as_percent_of_the_mean_size": 16.8, "mean_absolute_difference_in_changes_between_members_as_percent_of_their_mean_size": 13.7}, "r²SCAN against HSE06": {"on_each_member's_sign": {"agree": 3, "disagree": 0}, "on_each_pair's_order": {"agree": 3, "disagree": 0}, "mean_difference": -0.00667, "mean_absolute_difference_as_percent_of_the_mean_size": 8.8, "mean_absolute_difference_in_changes_between_members_as_percent_of_their_mean_size": 7.4}}}]}